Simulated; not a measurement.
{"formula": "Cd4GeS6", "space_group": "Cc", "property": "relaxed structure and formation energy", "method": {"name": "r²SCAN", "program": "dft", "known_error": "On compounds other than oxides and halides in our tests, it missed measured formation enthalpies by 0.06 eV per atom and volumes by 1.6% on average. Its competing phases and elements may have used any of our builds. Put on one zero, their energies agreed within 0.13 meV per atom in nine of ten, but about one magnetic run in fifty ended in another state."}, "notes": ["A learned potential took the relaxation's first steps, and DFT finished it. No distortion of lower symmetry was looked for, except any that an order of spins or orbitals brings, so the crystal may be unstable against one.", "The hull is built from a list of measured and predicted phases of these elements, in the same method. Most of those were relaxed by a learned potential and then loosely by DFT, which in a few left the potential's cell as it was.", "A label such as Cd1 counts that element's sites, in the structure's order.", "The formation energy is relative to hcp Cd, diamond Ge and orthorhombic S₈.", "Our list of phases has no other structure of this formula, so none was compared.", "The gap in r²SCAN is typically 20 to 30% too narrow, by our tests."], "structure": {"cell": {"a": 12.467, "b": 7.164, "c": 12.503, "beta": 110.17}, "sites": [["Cd", "4a", 0, 0.0803, 0], ["Cd", "4a", 0.1339, 0.3005, 0.3445], ["Cd", "4a", 0.3177, 0.3871, 0.6916], ["Cd", "4a", 0.3448, 0.1065, 0.0029], ["Ge", "4a", 0.068, 0.229, 0.7542], ["S", "4a", 0.1139, 0.4796, 0.6752], ["S", "4a", 0.1413, 0.0199, 0.2041], ["S", "4a", 0.1431, 0.273, 0.9399], ["S", "4a", 0.3228, 0.2454, 0.5067], ["S", "4a", 0.381, 0.2635, 0.1994], ["S", "4a", 0.4497, 0.2754, 0.8858]], "relaxed_in": "r²SCAN", "before_relaxation": {"source": "a measured one from the Crystallography Open Database", "space_group": "Cc", "cell": {"a": 12.326, "b": 7.088, "c": 12.365, "beta": 110.08}, "sites": [["Cd", "4a", 0, 0.0814, 0], ["Cd", "4a", 0.1329, 0.3031, 0.3446], ["Cd", "4a", 0.315, 0.3844, 0.6908], ["Cd", "4a", 0.3441, 0.1065, 0.0031], ["Ge", "4a", 0.0661, 0.2302, 0.7526], ["S", "4a", 0.1101, 0.482, 0.6719], ["S", "4a", 0.1421, 0.0177, 0.2037], ["S", "4a", 0.1421, 0.2782, 0.9397], ["S", "4a", 0.3219, 0.2449, 0.5057], ["S", "4a", 0.378, 0.2634, 0.2], ["S", "4a", 0.4485, 0.2761, 0.8855]]}}, "values": {"formation_energy_eV_per_atom": -0.701, "energy_above_hull_meV_per_atom": 1, "cohesive_energy_eV_per_atom": 3.05, "band_gap_eV": 1.86, "gap_is_direct": true, "least_direct_gap_eV": 1.86, "density_g_per_cm3": 4.53, "volume_Å3_per_atom": 23.82, "magnetic_order": "none", "dimensions_of_bonding": 3, "is_polar": true, "nearest_neighbours_Å": {"Ge–S": 2.19, "Cd–S": 2.54}, "neighbours": {"Cd1 and Cd3": "4 S at 2.55 to 2.62 Å [CdS₄, with angles of 92 to 122°]", "Cd2 and Cd4": "5 S (4 at 2.54 to 2.69 and 1 at 3.27 to 3.36 Å) [more S from 3.83 Å]", "Ge": "4 S (2 at 2.19, 1 at 2.21 and 1 at 2.22 Å) [GeS₄ tetrahedron, angles 105 to 116°]", "S1 and S3": "1 Ge at 2.21 to 2.22 Å and 3 Cd (2 at 2.57 to 2.65 and 1 at 3.27 to 3.36 Å)", "S2 and S5": "1 Ge at 2.19 Å and 2 Cd at 2.59 to 2.69 Å", "S4 and S6": "4 Cd at 2.54 to 2.58 Å"}, "shortest_distances_of_other_pairs_Å": {"Cd–Ge": 3.56, "Cd–Cd": 3.84}, "lowest_mixture_of_other_formulas": [{"formula": "Cd2GeS4", "space_group": "I-42m", "share_of_atoms": 0.636, "formation_energy_eV_per_atom": -0.64, "structure_is_by_analogy": true}, {"formula": "CdS", "space_group": "P6_3mc", "share_of_atoms": 0.364, "formation_energy_eV_per_atom": -0.81, "structure_is_from": "the Materials Project"}], "energy_above_that_mixture_meV_per_atom": 1}, "measured": ["Measured at 293 K: a = 12.326 Å, b = 7.088 Å, c = 12.365 Å and β = 110.08° (Julien-Pouzol and Jaulmes, Acta Crystallographica C, 1995; COD 2003996). The relaxed volume is 3.3% larger. In the measured cell, the relaxed fractional coordinates put every atom within 0.04 Å of its measured place.", "Measured: band gap 2.52 eV.", "Measured: band gap 2.49 eV (single crystal, direct, photocurrent quantum yield spectra).", "Measured: density 4.67 g/cm³ (monoclinic, calculated from X-ray cell).", "Measured: density 4.57 g/cm³ (monoclinic).", "Measured: volume 23.09 Å³/atom (diffraction)."], "notes_on_the_results": {"notes": ["Through their 4 S, Cd1 and Cd3 each share corners with 9 Cd (Cd–S–Cd 97 to 138°) and 2 Ge. Through their 5 S, Cd2 and Cd4 each share an edge with 1 Ge, and corners with 11 Cd (Cd–S–Cd 99 to 138°) and 1 Ge. Through its 4 S, Ge shares edges with 2 Cd, and corners with 6 Cd.", "The relaxed crystal is itself among the listed phases, one from the Materials Project, and the Materials Project or the COD lists a sample in its space group.", "No moments survive from a start with parallel spins.", "The band gap is direct, at Γ."]}, "run_times": {"relaxation_and_ground_state": ["The learned potential PET-MAD, first guess at the structure, which DFT may not use (22 atoms): 13 s on 4 vCPUs (Intel Xeon).", "r²SCAN single point (22 atoms, 24 k-points, spin-polarised): 41 s on 4 vCPUs (Intel Xeon Platinum 8488C).", "r²SCAN single point (22 atoms, 81 k-points): 35 s on 16 vCPUs (AMD EPYC).", "r²SCAN relaxation (22 atoms, 24 k-points, 5 steps): 48 s on 4 vCPUs (Intel Xeon 6975P-C).", "r²SCAN single point with band energies (22 atoms, 24 k-points, bands at 54 k-points): 26 s on 16 vCPUs (AMD EPYC).", "r²SCAN single point with band energies (22 atoms, 24 k-points, bands at 5 k-points): 21 s on 4 vCPUs (AMD EPYC).", "Together these used 24 vCPU-minutes."]}}